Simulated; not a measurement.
{"formula": "Ca3AuO", "space_group": "Pm-3m", "property": "optical response and colour of a metal", "method": {"name": "r²SCAN", "program": "dft", "known_error": "In our tests on 21 metals, its reflectance near 633 nm missed the measured one by 4 percentage points in the median, but by 19 to 28 in copper, TiN and AuAl₂, and in an earlier test by 38 in VN."}, "notes": ["The spectrum is that of independent particles, without local fields or spin–orbit coupling. The free electrons' damping isn't calculated, but taken as 0.1 eV. The transitions between bands are smeared by 0.1 eV, and their lifetimes, which would smooth peaks and dips, are left out.", "A reflectance is a flat surface's at normal incidence, and the colour is that of its mirror reflection in daylight. They and ε are means over polarisations. The film is free-standing and has that mean ε, and the sunlight is AM1.5G. The sphere is far smaller than the wavelength, and a value for a range is a mean over photon energy. The dip is the lowest clear local minimum from 390 to 750 nm, and its place is only rough.", "r²SCAN puts the filled d bands of Au too high, so any transitions from them begin too low, in a true metal by some tenths of an eV.", "The lowest plasmon is taken as the first energy at which ε₁ rises through zero with an ε₂ under 2, or under 5 if that zero is sharp. The strongest peak of energy loss can lie far higher."], "values": {"unscreened_plasma_energy_of_free_electrons_eV": 3.81, "lowest_plasmon_eV": 2.18, "interband_onset_eV": null, "width_of_clear_window_above_plasmon_eV": 0.0, "reflectance_percent": {"450 nm": 19, "550 nm": 11, "633 nm": 62, "650 nm": 68}, "permittivity_at_633_nm": {"ε1": -2.1, "ε2": 1.2}, "dip_in_reflectance": {"wavelength_nm": 520, "reflectance_percent": 8}, "interband_ε2": {"0.5 eV": 69, "0.75 eV": 20, "1 eV": 8.8, "1.25 eV": 4.9, "1.5 eV": 2.9, "2 eV": 1.0, "3 eV": 3.6, "5 eV": 9.1}, "plasmonic_quality_−ε1/ε2_at_633_nm": 1.7, "colour_CIELAB": {"L*": 53, "a*": 48, "b*": 8, "C*": 49}, "sunlight_absorbed_by_an_opaque_piece_percent": 42, "daylight_through_a_10_nm_film_percent": 84, "absorption_of_a_small_sphere_in_water_um2_per_um3": {"400 to 700 nm": 36, "700 to 1350 nm": 15}, "mean_interband_ε2_from_800_to_2500_nm": 15}, "structure": {"cell": {"a": 4.742}, "sites": [["Ca", "3c", 0, 0.5, 0.5], ["Au", "1a", 0, 0, 0], ["O", "1b", 0.5, 0.5, 0.5]], "relaxed_in": "r²SCAN", "starting_structure": "a calculated one from the Alexandria database"}, "ground_state": {"method": "r²SCAN", "program": "dft", "energy_above_hull_meV_per_atom": 79, "magnetic_order": "none"}, "notes_on_the_results": {"notes": ["With the transitions between bands, the lowest plasmon lies at 2.18 eV, where the mean ε₁ rises through zero and ε₂, with the free electrons' part, is 1.4.", "Up to 8 eV, the mean ε₂ of the transitions between bands has local peaks of 3.9 at 3.2 eV and 9.0 at 5.0 eV. It is already over 1 at 0.3 eV, the lowest energy that is looked at, so no onset is given. It is over 1 at the plasmon, so no clear window, in which it would stay under 1, opens there.", "Between 0.5 and 5 eV, a small sphere of it in water absorbs with its most prominent peak at 1.86 eV, where its cross-section for each volume is 140 μm² per μm³ and ε is −3.4 + 1.4i. The sphere's plasmon needs ε₁ near −3.5 and a small ε₂."]}, "run_times": {"this_property": ["r²SCAN single point with independent-particle optics (5 atoms, 9×9×9 k-mesh, 75 bands, k·p interpolation between the k-points): 21 s on 4 vCPUs (Intel Xeon)."]}}